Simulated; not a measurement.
{"series": "Monolayers of α-In₂Se₃'s type, with S–X–S–In–S from the bottom", "what_changes": "the element X", "about": "These values are gathered from the members' own records, and the series may have further members that aren't given here. A pair of members is compared in the methods that have both. The methods disagree on it if two put it in opposite orders, each by more than any stated margin, and it's otherwise too close to tell if one is within that margin. Signs are counted likewise. A percentage is null where the mean size is within the margin. Agreement between methods doesn't show that they're right.", "quantities": [{"quantity": "the size of the polarisation, in pC/m", "methods_and_checks": ["Plane-wave PAW DFT in VASP, for free-standing layers with static nuclei, each in its method's own structure. Any values in HSE06 or the RPA are instead single points on the r²SCAN+rVV10 structures. Each layer's type of structure is assumed, and it may never have been made in that form. The cell is hexagonal, with 5 atoms. In the polar form the planes are stacked as AbBcA from the bottom, so that the lower metal is fourfold and the upper one sixfold, and reversal swaps those. The polar shift is the middle anion's height over the metals' mean. A metal counts as sixfold if its second distance to that anion is under 1.38 times its first, unless both metals' are over 1.3 times and they have slid over 0.3 of the lattice constant from the stacking AbCaB. The barrier is the top of the path over the polar form, with that form's lattice held. Polarisations, energies and gaps weren't checked against measurements. r²SCAN+rVV10's polar displacements are 21% off those measured in bulk crystals."], "members": [{"member": "AlInS₃ (S–Al–S–In–S from the bottom)", "note": "In r²SCAN+rVV10, r²SCAN, PBEsol and LDA another form lies lower. Its two polarities differ, and r²SCAN+rVV10's barrier back is 33 meV.", "r²SCAN+rVV10": 17.62, "r²SCAN": 17.36, "PBEsol": 15.86, "LDA": 16.21, "HSE06": 17.81}, {"member": "GaInS₃ (S–Ga–S–In–S from the bottom)", "note": "Its two polarities differ, and r²SCAN+rVV10's barrier back is 4 meV.", "r²SCAN+rVV10": 15.44, "r²SCAN": 15.14, "PBEsol": 14.02, "LDA": 14.4, "HSE06": 15.99}, {"member": "In₂S₃", "note": "In r²SCAN+rVV10, r²SCAN, PBEsol and LDA another form lies lower. In r²SCAN+rVV10, PBEsol and LDA its path has a deeper well, and so a climb that is greater than the barrier.", "r²SCAN+rVV10": 14.51, "r²SCAN": 14.35, "PBEsol": 13.28, "LDA": 13.56, "HSE06": 14.98}], "agreement": {"margin": 0.1, "all methods": {"on_each_member's_sign": {"agree": 3, "disagree": 0}, "on_each_pair's_order": {"agree": 3, "disagree": 0}}, "r²SCAN against r²SCAN+rVV10": {"on_each_member's_sign": {"agree": 3, "disagree": 0}, "on_each_pair's_order": {"agree": 3, "disagree": 0}, "mean_difference": -0.24, "mean_absolute_difference_as_percent_of_the_mean_size": 1.5, "mean_absolute_difference_in_changes_between_members_as_percent_of_their_mean_size": 4.5}, "PBEsol against r²SCAN+rVV10": {"on_each_member's_sign": {"agree": 3, "disagree": 0}, "on_each_pair's_order": {"agree": 3, "disagree": 0}, "mean_difference": -1.47, "mean_absolute_difference_as_percent_of_the_mean_size": 9.3, "mean_absolute_difference_in_changes_between_members_as_percent_of_their_mean_size": 17.0}, "LDA against r²SCAN+rVV10": {"on_each_member's_sign": {"agree": 3, "disagree": 0}, "on_each_pair's_order": {"agree": 3, "disagree": 0}, "mean_difference": -1.13, "mean_absolute_difference_as_percent_of_the_mean_size": 7.1, "mean_absolute_difference_in_changes_between_members_as_percent_of_their_mean_size": 14.8}, "HSE06 against r²SCAN+rVV10": {"on_each_member's_sign": {"agree": 3, "disagree": 0}, "on_each_pair's_order": {"agree": 3, "disagree": 0}, "mean_difference": 0.403, "mean_absolute_difference_as_percent_of_the_mean_size": 2.5, "mean_absolute_difference_in_changes_between_members_as_percent_of_their_mean_size": 11.6}}}, {"quantity": "the barrier to uniform reversal with the lattice held, in meV per cell", "methods_and_checks": ["Plane-wave PAW DFT in VASP, for free-standing layers with static nuclei, each in its method's own structure. Any values in HSE06 or the RPA are instead single points on the r²SCAN+rVV10 structures. Each layer's type of structure is assumed, and it may never have been made in that form. The cell is hexagonal, with 5 atoms. In the polar form the planes are stacked as AbBcA from the bottom, so that the lower metal is fourfold and the upper one sixfold, and reversal swaps those. The polar shift is the middle anion's height over the metals' mean. A metal counts as sixfold if its second distance to that anion is under 1.38 times its first, unless both metals' are over 1.3 times and they have slid over 0.3 of the lattice constant from the stacking AbCaB. The barrier is the top of the path over the polar form, with that form's lattice held. Polarisations, energies and gaps weren't checked against measurements. r²SCAN+rVV10's polar displacements are 21% off those measured in bulk crystals."], "members": [{"member": "AlInS₃ (S–Al–S–In–S from the bottom)", "note": "In r²SCAN+rVV10, r²SCAN, PBEsol and LDA another form lies lower. Its two polarities differ, and r²SCAN+rVV10's barrier back is 33 meV.", "r²SCAN+rVV10": 342.07, "r²SCAN": 361.48, "PBEsol": 161.12, "LDA": 155.86, "HSE06": 277.71}, {"member": "GaInS₃ (S–Ga–S–In–S from the bottom)", "note": "Its two polarities differ, and r²SCAN+rVV10's barrier back is 4 meV.", "r²SCAN+rVV10": 562.05, "r²SCAN": 572.73, "PBEsol": 453.16, "LDA": 454.83, "HSE06": 524.84}, {"member": "In₂S₃", "note": "In r²SCAN+rVV10, r²SCAN, PBEsol and LDA another form lies lower. In r²SCAN+rVV10, PBEsol and LDA its path has a deeper well, and so a climb that is greater than the barrier.", "r²SCAN+rVV10": 24.6, "r²SCAN": 40.5, "PBEsol": 29.7, "LDA": 27.21, "HSE06": 52.44}], "agreement": {"margin": 0.5, "all methods": {"on_each_member's_sign": {"agree": 3, "disagree": 0}, "on_each_pair's_order": {"agree": 3, "disagree": 0}}, "r²SCAN against r²SCAN+rVV10": {"on_each_member's_sign": {"agree": 3, "disagree": 0}, "on_each_pair's_order": {"agree": 3, "disagree": 0}, "mean_difference": 15.3, "mean_absolute_difference_as_percent_of_the_mean_size": 5.0, "mean_absolute_difference_in_changes_between_members_as_percent_of_their_mean_size": 1.6}, "PBEsol against r²SCAN+rVV10": {"on_each_member's_sign": {"agree": 3, "disagree": 0}, "on_each_pair's_order": {"agree": 3, "disagree": 0}, "mean_difference": -94.9, "mean_absolute_difference_as_percent_of_the_mean_size": 31.8, "mean_absolute_difference_in_changes_between_members_as_percent_of_their_mean_size": 34.6}, "LDA against r²SCAN+rVV10": {"on_each_member's_sign": {"agree": 3, "disagree": 0}, "on_each_pair's_order": {"agree": 3, "disagree": 0}, "mean_difference": -96.9, "mean_absolute_difference_as_percent_of_the_mean_size": 31.9, "mean_absolute_difference_in_changes_between_members_as_percent_of_their_mean_size": 35.1}, "HSE06 against r²SCAN+rVV10": {"on_each_member's_sign": {"agree": 3, "disagree": 0}, "on_each_pair's_order": {"agree": 3, "disagree": 0}, "mean_difference": -24.6, "mean_absolute_difference_as_percent_of_the_mean_size": 13.9, "mean_absolute_difference_in_changes_between_members_as_percent_of_their_mean_size": 17.2}}}, {"quantity": "the energy with sixfold metals and the middle anion centred (AbCaB) over the polar form's, on that form's lattice, in meV per cell", "methods_and_checks": ["Plane-wave PAW DFT in VASP, for free-standing layers with static nuclei, each in its method's own structure. Any values in HSE06 or the RPA are instead single points on the r²SCAN+rVV10 structures. Each layer's type of structure is assumed, and it may never have been made in that form. The cell is hexagonal, with 5 atoms. In the polar form the planes are stacked as AbBcA from the bottom, so that the lower metal is fourfold and the upper one sixfold, and reversal swaps those. The polar shift is the middle anion's height over the metals' mean. A metal counts as sixfold if its second distance to that anion is under 1.38 times its first, unless both metals' are over 1.3 times and they have slid over 0.3 of the lattice constant from the stacking AbCaB. The barrier is the top of the path over the polar form, with that form's lattice held. Polarisations, energies and gaps weren't checked against measurements. r²SCAN+rVV10's polar displacements are 21% off those measured in bulk crystals."], "members": [{"member": "AlInS₃ (S–Al–S–In–S from the bottom)", "note": "In r²SCAN+rVV10, r²SCAN, PBEsol and LDA another form lies lower. Its two polarities differ, and r²SCAN+rVV10's barrier back is 33 meV.", "r²SCAN+rVV10": 355.92, "r²SCAN": 410.83, "PBEsol": 168.83, "LDA": 148.32, "HSE06": 370.15}, {"member": "GaInS₃ (S–Ga–S–In–S from the bottom)", "note": "Its two polarities differ, and r²SCAN+rVV10's barrier back is 4 meV.", "r²SCAN+rVV10": 536.28, "r²SCAN": 595.87, "PBEsol": 425.03, "LDA": 404.34, "HSE06": 596.88}, {"member": "In₂S₃", "note": "In r²SCAN+rVV10, r²SCAN, PBEsol and LDA another form lies lower. In r²SCAN+rVV10, PBEsol and LDA its path has a deeper well, and so a climb that is greater than the barrier.", "r²SCAN+rVV10": 16.7, "r²SCAN": 77.23, "PBEsol": 15.71, "LDA": -12.18, "HSE06": 130.22}], "agreement": {"margin": 0.5, "all methods": {"on_each_member's_sign": {"agree": 2, "disagree": 1}, "on_each_pair's_order": {"agree": 3, "disagree": 0}}, "r²SCAN against r²SCAN+rVV10": {"on_each_member's_sign": {"agree": 3, "disagree": 0}, "on_each_pair's_order": {"agree": 3, "disagree": 0}, "mean_difference": 58.3, "mean_absolute_difference_as_percent_of_the_mean_size": 19.3, "mean_absolute_difference_in_changes_between_members_as_percent_of_their_mean_size": 1.1}, "PBEsol against r²SCAN+rVV10": {"on_each_member's_sign": {"agree": 3, "disagree": 0}, "on_each_pair's_order": {"agree": 3, "disagree": 0}, "mean_difference": -99.8, "mean_absolute_difference_as_percent_of_the_mean_size": 32.9, "mean_absolute_difference_in_changes_between_members_as_percent_of_their_mean_size": 35.8}, "LDA against r²SCAN+rVV10": {"on_each_member's_sign": {"agree": 2, "disagree": 1}, "on_each_pair's_order": {"agree": 3, "disagree": 0}, "mean_difference": -123.0, "mean_absolute_difference_as_percent_of_the_mean_size": 40.5, "mean_absolute_difference_in_changes_between_members_as_percent_of_their_mean_size": 34.4}, "HSE06 against r²SCAN+rVV10": {"on_each_member's_sign": {"agree": 3, "disagree": 0}, "on_each_pair's_order": {"agree": 3, "disagree": 0}, "mean_difference": 62.8, "mean_absolute_difference_as_percent_of_the_mean_size": 20.7, "mean_absolute_difference_in_changes_between_members_as_percent_of_their_mean_size": 19.1}}}, {"quantity": "the polar shift, in Å", "methods_and_checks": ["Plane-wave PAW DFT in VASP, for free-standing layers with static nuclei, each in its method's own structure. Any values in HSE06 or the RPA are instead single points on the r²SCAN+rVV10 structures. Each layer's type of structure is assumed, and it may never have been made in that form. The cell is hexagonal, with 5 atoms. In the polar form the planes are stacked as AbBcA from the bottom, so that the lower metal is fourfold and the upper one sixfold, and reversal swaps those. The polar shift is the middle anion's height over the metals' mean. A metal counts as sixfold if its second distance to that anion is under 1.38 times its first, unless both metals' are over 1.3 times and they have slid over 0.3 of the lattice constant from the stacking AbCaB. The barrier is the top of the path over the polar form, with that form's lattice held. Polarisations, energies and gaps weren't checked against measurements. r²SCAN+rVV10's polar displacements are 21% off those measured in bulk crystals."], "members": [{"member": "AlInS₃ (S–Al–S–In–S from the bottom)", "note": "In r²SCAN+rVV10, r²SCAN, PBEsol and LDA another form lies lower. Its two polarities differ, and r²SCAN+rVV10's barrier back is 33 meV.", "r²SCAN+rVV10": 0.237, "r²SCAN": 0.237, "PBEsol": 0.253, "LDA": 0.254}, {"member": "GaInS₃ (S–Ga–S–In–S from the bottom)", "note": "Its two polarities differ, and r²SCAN+rVV10's barrier back is 4 meV.", "r²SCAN+rVV10": 0.262, "r²SCAN": 0.263, "PBEsol": 0.275, "LDA": 0.274}, {"member": "In₂S₃", "note": "In r²SCAN+rVV10, r²SCAN, PBEsol and LDA another form lies lower. In r²SCAN+rVV10, PBEsol and LDA its path has a deeper well, and so a climb that is greater than the barrier.", "r²SCAN+rVV10": 0.377, "r²SCAN": 0.378, "PBEsol": 0.391, "LDA": 0.39}], "agreement": {"margin": 0.01, "all methods": {"on_each_member's_sign": {"agree": 3, "disagree": 0}, "on_each_pair's_order": {"agree": 3, "disagree": 0}}, "r²SCAN against r²SCAN+rVV10": {"on_each_member's_sign": {"agree": 3, "disagree": 0}, "on_each_pair's_order": {"agree": 3, "disagree": 0}, "mean_difference": 0.000667, "mean_absolute_difference_as_percent_of_the_mean_size": 0.2, "mean_absolute_difference_in_changes_between_members_as_percent_of_their_mean_size": 0.7}, "PBEsol against r²SCAN+rVV10": {"on_each_member's_sign": {"agree": 3, "disagree": 0}, "on_each_pair's_order": {"agree": 3, "disagree": 0}, "mean_difference": 0.0143, "mean_absolute_difference_as_percent_of_the_mean_size": 4.9, "mean_absolute_difference_in_changes_between_members_as_percent_of_their_mean_size": 2.1}, "LDA against r²SCAN+rVV10": {"on_each_member's_sign": {"agree": 3, "disagree": 0}, "on_each_pair's_order": {"agree": 3, "disagree": 0}, "mean_difference": 0.014, "mean_absolute_difference_as_percent_of_the_mean_size": 4.8, "mean_absolute_difference_in_changes_between_members_as_percent_of_their_mean_size": 3.6}}}, {"quantity": "the gap, in eV", "methods_and_checks": ["Plane-wave PAW DFT in VASP, for free-standing layers with static nuclei, each in its method's own structure. Any values in HSE06 or the RPA are instead single points on the r²SCAN+rVV10 structures. Each layer's type of structure is assumed, and it may never have been made in that form. The cell is hexagonal, with 5 atoms. In the polar form the planes are stacked as AbBcA from the bottom, so that the lower metal is fourfold and the upper one sixfold, and reversal swaps those. The polar shift is the middle anion's height over the metals' mean. A metal counts as sixfold if its second distance to that anion is under 1.38 times its first, unless both metals' are over 1.3 times and they have slid over 0.3 of the lattice constant from the stacking AbCaB. The barrier is the top of the path over the polar form, with that form's lattice held. Polarisations, energies and gaps weren't checked against measurements. r²SCAN+rVV10's polar displacements are 21% off those measured in bulk crystals."], "members": [{"member": "AlInS₃ (S–Al–S–In–S from the bottom)", "note": "In r²SCAN+rVV10, r²SCAN, PBEsol and LDA another form lies lower. Its two polarities differ, and r²SCAN+rVV10's barrier back is 33 meV.", "r²SCAN+rVV10": 2.025, "r²SCAN": 2.09, "PBEsol": 1.589, "PBEsol with spin–orbit coupling": 1.559, "LDA": 1.483, "HSE06": 2.514}, {"member": "GaInS₃ (S–Ga–S–In–S from the bottom)", "note": "Its two polarities differ, and r²SCAN+rVV10's barrier back is 4 meV.", "r²SCAN+rVV10": 1.35, "r²SCAN": 1.351, "PBEsol": 0.926, "PBEsol with spin–orbit coupling": 0.897, "LDA": 0.879, "HSE06": 1.849}, {"member": "In₂S₃", "note": "In r²SCAN+rVV10, r²SCAN, PBEsol and LDA another form lies lower. In r²SCAN+rVV10, PBEsol and LDA its path has a deeper well, and so a climb that is greater than the barrier.", "r²SCAN+rVV10": 1.622, "r²SCAN": 1.616, "PBEsol": 1.179, "PBEsol with spin–orbit coupling": 1.177, "LDA": 1.138, "HSE06": 2.081}], "agreement": {"margin": 0.02, "all methods": {"on_each_member's_sign": {"agree": 3, "disagree": 0}, "on_each_pair's_order": {"agree": 3, "disagree": 0}}, "r²SCAN against r²SCAN+rVV10": {"on_each_member's_sign": {"agree": 3, "disagree": 0}, "on_each_pair's_order": {"agree": 3, "disagree": 0}, "mean_difference": 0.02, "mean_absolute_difference_as_percent_of_the_mean_size": 1.4, "mean_absolute_difference_in_changes_between_members_as_percent_of_their_mean_size": 10.5}, "PBEsol against r²SCAN+rVV10": {"on_each_member's_sign": {"agree": 3, "disagree": 0}, "on_each_pair's_order": {"agree": 3, "disagree": 0}, "mean_difference": -0.434, "mean_absolute_difference_as_percent_of_the_mean_size": 26.1, "mean_absolute_difference_in_changes_between_members_as_percent_of_their_mean_size": 2.8}, "PBEsol with spin–orbit coupling against r²SCAN+rVV10": {"on_each_member's_sign": {"agree": 3, "disagree": 0}, "on_each_pair's_order": {"agree": 3, "disagree": 0}, "mean_difference": -0.455, "mean_absolute_difference_as_percent_of_the_mean_size": 27.3, "mean_absolute_difference_in_changes_between_members_as_percent_of_their_mean_size": 3.1}, "LDA against r²SCAN+rVV10": {"on_each_member's_sign": {"agree": 3, "disagree": 0}, "on_each_pair's_order": {"agree": 3, "disagree": 0}, "mean_difference": -0.499, "mean_absolute_difference_as_percent_of_the_mean_size": 30.0, "mean_absolute_difference_in_changes_between_members_as_percent_of_their_mean_size": 10.5}, "HSE06 against r²SCAN+rVV10": {"on_each_member's_sign": {"agree": 3, "disagree": 0}, "on_each_pair's_order": {"agree": 3, "disagree": 0}, "mean_difference": 0.482, "mean_absolute_difference_as_percent_of_the_mean_size": 29.0, "mean_absolute_difference_in_changes_between_members_as_percent_of_their_mean_size": 5.9}}}]}